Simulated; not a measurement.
{"formula": "CuCr5S8", "space_group": "F-43m", "property": "Bader charges", "method": {"name": "r²SCAN, with Bader's analysis of the density", "program": "our DFT code", "known_error": "In our tests on over 100 crystals, our DFT code's and VASP's mean charges of an element differed by 0.01 e in the median, and by about 0.3 e at most, in perchlorates, where our DFT code's match a calculation with all the electrons."}, "notes": ["Sites are numbered by element in the order of the structure's list, and are given only where an element's atoms differ by 0.05 e or more.", "A Bader charge is not an oxidation state: in a salt it's usually smaller, and in an alloy it also counts how the atoms share the space.", "Our own script averages the atoms' charges, and gives any maximum of the density on a bond between two like atoms of a non-metal or metalloid to those atoms.", "Electrons between the atoms, as in an electride, count as an atom's unless the density has a maximum there.", "The remaining notes are on the crystal's structure and ground state.", "Without a U, r²SCAN can turn an insulating sulfide or selenide with moments into a metal, as r²SCAN did GaV₄S₈ in our tests, though most such metals had no gap in HSE06 either.", "r²SCAN can give a metal moments that are too large, or that the real one lacks, and can choose the wrong order.", "r²SCAN's large moments on Cr made several metals' volumes over 5% too large in our tests."], "caution": "The crystal's structure or ground state is in some doubt; see the notes after the results.", "values": {"mean_charges_e": {"Cu": 0.62, "Cr": 1.37, "S": -0.94}, "charges_of_unlike_sites_e": {"Cr1": 1.29, "Cr2": 1.39, "S1": -0.97, "S2": -0.9}, "mean_basin_volumes_Å3": {"Cu": 13.8, "Cr": 10.3, "S": 22.6}}, "structure": {"cell": {"a": 9.95}, "sites": [["Cu", "4a", 0, 0, 0], ["Cr", "4c", 0.25, 0.25, 0.25], ["Cr", "16e", 0.6277, 0.6277, 0.6277], ["S", "16e", 0.3841, 0.3841, 0.3841], ["S", "16e", 0.8673, 0.8673, 0.8673]], "relaxed_in": "r²SCAN", "starting_structure": "a calculated one, made by putting other elements into a structure from the Materials Project or the Crystallography Open Database and relaxing it with the learned potential PET-OMat"}, "ground_state": {"method": "r²SCAN", "program": "our DFT code", "energy_above_hull_meV_per_atom": 15, "magnetic_order": "ferromagnetic"}, "notes_on_the_results": {"notes": ["The remaining notes are on the crystal's structure and ground state.", "The Cr ions lie on a symmetry axis and, by a rough count from the net moment, may have their d level partly filled, and no run started from a Jahn–Teller distortion that alternates from ion to ion. So r²SCAN could have missed a gap that needs such a distortion, or an order of the orbitals or charges.", "The ground state's Fermi level lies about 0.6 eV below a gap of about 0.4 eV, with 2 holes between them for every 14 atoms."]}, "run_times": {"this_property": ["Our DFT code, r²SCAN single point with Bader charges (14 atoms, 8×8×8 k-mesh, spin-polarised): 29 s on 16 vCPUs (AMD EPYC)."]}}